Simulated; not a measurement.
{"material": "amorphous SiO₂/largely crystalline HfO₂ with an oxide layer of 75% Pb and 25% Ce", "family": "dipole layers between amorphous silica and largely crystalline hafnia", "design": {"dopant": "Pb", "codopant": "Ce", "share": 25}, "added_cations_1e14_per_cm2": {"Ce": 1.81, "Pb": 5.44}, "method": "Learned potentials made this structure. NEP89 quenched the two films, and PET-MAD relaxed them, and then, with every mass set to 25 u, melted the middle of the stack at 5000 K, held it at 3200 K for 4.5 ps, cooled it to 1400 K in 9 ps and then to 100 K, and relaxed it. r²SCAN at 500 eV (PAW, Γ point, dipole correction) then relaxed it for up to 12 steps, towards 0.12 eV/Å. Atoms tagged 0 stayed where the potentials put them, and those tagged 2 moved as one body. The undoped stacks' and crystalline oxides' values were calculated beforehand in the DFT code, with the same PAW files. A threshold shift is the vacuum step of a blank, which is the same stack with a layer of HfO₂, less this stack's.", "check_against_measurements": "This method missed its check: for six elements, differences between mean shifts were 0.32 V off, where 0.25 was allowed and predicting no change gives 0.44. That supports a large change's direction, and not its size. The other quantities are unchecked. No measured shift was compared for Ce. No measured shift was compared for Pb.", "limits": "There is no silicon channel, gate metal or fixed charge, and the layer was put at the interface by hand. The potentials have no explicit long-range electrostatics. PET-MAD's energies favour large dipoles more than r²SCAN's do, so it probably exaggerates differences between layers. The slab's free faces can set its gap. The melt's height is fixed by an assumed volume for each oxide, which the added thickness mostly repeats.", "note": "This is one small glass. Its step scatters from glass to glass by 0.6 to 1.2 V, depending on the layer, so only the mean of many is a prediction. A state's shares are as the DFT code divides it among the atoms, and another division would give other shares.", "zero_of_the_shifts": "The blank only adds HfO₂ to HfO₂, which should shift nothing, yet its vacuum step lies 0.26 ± 0.05 V from that of the stack with no layer, for an unknown cause. So the zero of these shifts is unsure by about that much, and those from the blank were mostly more negative than the measured ones.", "threshold_shift_of_all_cells_V": {"mean": -0.707, "standard_error": 0.065, "cells": 122, "mean_from_the_stack_with_no_layer": -0.448}, "r2SCAN": {"vacuum_step_hafnia_less_silica_eV": -1.075, "slab_gap_eV": 1.687, "highest_filled_state_shares": {"Si": 0.0, "O": 0.94, "Hf": 0.05, "Pb": 0.0, "Ce": 0.0}, "lowest_empty_state_shares": {"Si": 0.0, "O": 0.04, "Hf": 0.0, "Pb": 0.0, "Ce": 0.95}, "threshold_shift_V": -0.086, "largest_force_left_eV_per_angstrom": 0.087, "dopants": {"Ce": {"effective_coordination_number": 5.84, "oxygen_bond_angstrom": 2.292, "share_of_its_oxygens_on_Si": 0.38, "share_of_its_oxygens_on_Hf": 0.69}, "Pb": {"effective_coordination_number": 3.03, "oxygen_bond_angstrom": 2.303, "share_of_its_oxygens_on_Si": 0.44, "share_of_its_oxygens_on_Hf": 0.56}}, "Si_O_Si_bridges": 43, "oxygens_on_one_Si": 10, "O_O_bonds": 0}, "structure_from_the_learned_potentials": {"cell_angstrom": [10.5, 10.5, 30.0], "elements": "Si Si O O Si O Si O Si Si O O O O O O Si O O Si O O Si O O O O O Si O O O O Si O O Si Si O O Si O Si Si O O Si Si O O O O O O Si O O O O O O O Si O O Si O Si Si O O Si O O O O O O Hf O Hf O O O Hf O O O O O O O Hf O O Hf O O O Hf O Hf Hf Hf Hf O Hf O Hf Hf O Hf O O O O O Hf O O Hf Hf O O Hf Hf O O O O O O O O O Hf Hf O O O Hf O Hf Hf Pb O Ce Pb Pb O Ce O O O Pb O O O O O Pb Pb", "tags": "010100001110000111011110010011111110011000011100010101100011100111101110222111122111211111221222111121221221211221212112212121111211122211211112111111111111111111", "positions_angstrom": [[4.026, 0.804, 6.219], [0.563, 4.705, 16.166], [7.85, 9.579, 5.373], [7.661, 6.584, 10.238], [6.425, 9.243, 6.13], [7.815, 1.216, 8.586], [9.622, 6.257, 6.048], [5.628, 2.714, 8.866], [4.771, 7.908, 10.72], [2.701, 2.572, 10.707], [1.382, 5.861, 12.24], [0.784, 2.546, 5.528], [5.471, 4.987, 5.579], [0.204, 5.222, 5.347], [9.85, 6.064, 7.666], [5.406, 7.583, 9.282], [7.002, 2.218, 9.599], [1.811, 10.009, 9.687], [6.724, 6.075, 7.64], [6.439, 6.336, 9.185], [10.216, 4.4, 9.658], [3.518, 3.9, 10.258], [9.291, 3.642, 10.723], [9.876, 7.841, 5.701], [8.093, 5.905, 5.538], [4.441, 9.473, 10.691], [2.8, 4.302, 5.467], [1.184, 4.244, 7.54], [7.445, 7.06, 11.803], [6.562, 1.46, 10.961], [1.524, 6.175, 9.415], [2.091, 2.014, 9.309], [6.787, 2.263, 13.556], [4.688, 4.005, 9.154], [5.62, 5.118, 9.836], [3.598, 0.368, 7.752], [8.024, 10.09, 8.496], [1.868, 6.663, 10.936], [5.916, 7.649, 11.866], [4.524, 2.376, 6.063], [1.084, 0.961, 5.831], [5.212, 10.276, 5.746], [9.383, 9.387, 5.942], [8.831, 9.672, 11.556], [7.637, 6.022, 13.011], [3.889, 1.513, 11.071], [1.238, 4.073, 5.928], [2.177, 0.593, 8.541], [4.113, 4.438, 7.72], [6.038, 8.746, 18.028], [6.049, 7.687, 5.732], [3.468, 7.01, 11.054], [2.629, 0.649, 5.35], [8.289, 9.604, 10.024], [6.638, 1.044, 12.526], [6.734, 9.429, 7.732], [9.28, 9.691, 7.548], [1.032, 0.646, 7.419], [7.811, 3.567, 10.0], [1.821, 2.79, 11.988], [1.08, 8.065, 11.146], [10.432, 10.447, 5.249], [4.257, 4.004, 6.162], [7.916, 0.027, 12.583], [8.689, 8.118, 12.091], [1.329, 9.632, 11.187], [10.38, 10.17, 11.696], [0.467, 5.274, 8.56], [4.02, 0.092, 11.76], [5.207, 0.233, 12.875], [2.505, 10.117, 12.269], [6.55, 6.152, 6.045], [5.449, 9.742, 23.939], [7.915, 8.322, 22.596], [2.899, 9.865, 24.052], [1.225, 2.653, 20.333], [6.73, 6.259, 16.437], [0.169, 1.068, 22.09], [2.364, 9.985, 18.58], [10.422, 9.893, 24.095], [9.751, 1.319, 23.742], [9.306, 7.435, 15.498], [0.099, 8.218, 22.014], [8.631, 4.75, 18.384], [9.518, 4.656, 23.609], [2.255, 9.467, 16.568], [1.195, 3.42, 16.924], [1.322, 5.067, 14.78], [9.222, 9.779, 19.877], [8.949, 2.407, 20.261], [3.01, 6.523, 23.98], [7.939, 4.471, 22.425], [8.358, 4.288, 20.223], [0.514, 2.982, 23.889], [8.384, 6.348, 24.07], [6.67, 9.927, 22.369], [8.594, 7.662, 18.375], [3.272, 6.389, 16.707], [5.274, 5.149, 21.897], [5.037, 5.502, 16.974], [5.478, 1.266, 22.133], [2.006, 6.622, 18.394], [4.154, 8.205, 23.49], [1.844, 2.978, 22.363], [5.064, 8.38, 19.663], [2.667, 8.232, 22.076], [1.555, 9.928, 22.446], [0.772, 1.089, 18.255], [4.206, 1.019, 23.743], [9.83, 7.775, 19.987], [9.503, 4.697, 15.624], [9.576, 7.998, 23.647], [0.324, 6.408, 23.951], [9.029, 9.94, 16.874], [2.744, 4.77, 22.135], [6.612, 9.931, 20.327], [5.731, 1.709, 24.751], [4.664, 4.578, 20.006], [3.192, 8.122, 18.965], [8.601, 2.928, 24.451], [6.88, 6.297, 22.552], [10.342, 1.034, 20.055], [7.99, 0.838, 23.021], [4.996, 3.744, 17.978], [4.273, 4.906, 23.644], [8.577, 6.171, 16.958], [1.384, 10.08, 20.386], [3.361, 1.329, 17.827], [0.356, 0.211, 15.232], [3.43, 2.983, 23.813], [1.019, 6.638, 20.237], [0.161, 4.689, 22.016], [5.411, 8.098, 21.761], [5.502, 6.735, 23.926], [2.684, 1.114, 22.221], [1.637, 6.432, 22.382], [7.728, 9.67, 18.373], [6.895, 1.049, 18.081], [5.962, 4.261, 24.431], [2.756, 4.827, 19.024], [0.196, 8.835, 16.143], [1.032, 7.852, 14.476], [2.25, 2.842, 18.644], [6.791, 2.776, 23.511], [2.471, 0.624, 15.211], [4.098, 10.22, 19.74], [5.463, 1.414, 19.698], [5.891, 4.324, 13.182], [9.596, 1.594, 16.513], [0.476, 5.958, 17.224], [10.047, 6.218, 13.62], [9.48, 4.382, 12.183], [5.168, 6.298, 19.089], [3.798, 2.748, 20.195], [5.395, 2.198, 16.305], [8.418, 6.415, 20.828], [9.634, 2.101, 11.022], [6.47, 3.619, 20.174], [5.102, 4.287, 15.318], [0.684, 8.392, 18.21], [10.46, 2.349, 13.0], [2.875, 6.657, 14.339]]}, "structure_after_r2SCAN": {"cell_angstrom": [10.5, 10.5, 30.0], "elements": "Si Si O O Si O Si O Si Si O O O O O O Si O O Si O O Si O O O O O Si O O O O Si O O Si Si O O Si O Si Si O O Si Si O O O O O O Si O O O O O O O Si O O Si O Si Si O O Si O O O O O O Hf O Hf O O O Hf O O O O O O O Hf O O Hf O O O Hf O Hf Hf Hf Hf O Hf O Hf Hf O Hf O O O O O Hf O O Hf Hf O O Hf Hf O O O O O O O O O Hf Hf O O O Hf O Hf Hf Pb O Ce Pb Pb O Ce O O O Pb O O O O O Pb Pb", "tags": "010100001110000111011110010011111110011000011100010101100011100111101110222111122111211111221222111121221221211221212112212121111211122211211112111111111111111111", "positions_angstrom": [[4.026, 0.804, 6.219], [0.468, 3.9, 15.786], [7.85, 9.579, 5.373], [7.679, 6.584, 10.168], [6.425, 9.243, 6.13], [7.815, 1.216, 8.586], [9.622, 6.257, 6.048], [5.628, 2.714, 8.866], [4.78, 7.875, 10.696], [2.715, 2.538, 10.706], [1.397, 5.629, 12.004], [0.784, 2.546, 5.528], [5.471, 4.987, 5.579], [0.204, 5.222, 5.347], [9.85, 6.064, 7.666], [5.389, 7.562, 9.248], [6.99, 2.194, 9.584], [1.811, 9.982, 9.661], [6.724, 6.075, 7.64], [6.43, 6.326, 9.167], [10.237, 4.439, 9.699], [3.538, 3.873, 10.282], [9.345, 3.47, 10.609], [9.876, 7.841, 5.701], [8.093, 5.905, 5.538], [4.439, 9.437, 10.652], [2.8, 4.302, 5.467], [1.184, 4.244, 7.54], [7.445, 6.991, 11.741], [6.574, 1.435, 10.957], [1.581, 6.188, 9.301], [2.118, 2.012, 9.296], [6.799, 2.105, 13.564], [4.684, 3.998, 9.154], [5.629, 5.104, 9.837], [3.598, 0.368, 7.752], [8.024, 10.09, 8.496], [1.914, 6.586, 10.843], [5.937, 7.622, 11.828], [4.524, 2.376, 6.063], [1.084, 0.961, 5.831], [5.212, 10.276, 5.746], [9.383, 9.387, 5.942], [8.836, 9.556, 11.519], [7.636, 5.854, 12.841], [3.899, 1.473, 11.076], [1.238, 4.073, 5.928], [2.177, 0.593, 8.541], [4.113, 4.438, 7.72], [5.825, 7.84, 17.641], [6.049, 7.687, 5.732], [3.501, 6.951, 11.032], [2.629, 0.649, 5.35], [8.264, 9.553, 10.006], [6.647, 0.926, 12.487], [6.734, 9.429, 7.732], [9.28, 9.691, 7.548], [1.032, 0.646, 7.419], [7.842, 3.513, 9.961], [1.798, 2.699, 11.963], [1.123, 7.973, 11.11], [10.432, 10.447, 5.249], [4.257, 4.004, 6.162], [7.928, -0.076, 12.547], [8.691, 8.02, 12.064], [1.341, 9.539, 11.141], [10.383, 10.049, 11.654], [0.467, 5.274, 8.56], [4.009, 0.036, 11.732], [5.213, 0.138, 12.837], [2.498, 10.046, 12.228], [6.55, 6.152, 6.045], [5.198, 8.855, 23.58], [7.664, 7.436, 22.237], [2.649, 8.979, 23.693], [0.998, 1.794, 19.992], [6.682, 5.364, 16.002], [-0.079, 0.195, 21.733], [2.194, 9.178, 18.293], [10.172, 9.007, 23.736], [9.5, 0.432, 23.383], [9.266, 6.694, 15.304], [-0.147, 7.332, 21.662], [8.49, 3.875, 18.061], [9.267, 3.77, 23.25], [2.109, 8.778, 16.287], [1.099, 2.553, 16.447], [1.243, 4.447, 14.472], [9.0, 8.908, 19.518], [8.695, 1.503, 19.915], [2.76, 5.636, 23.621], [7.688, 3.584, 22.066], [8.189, 3.412, 19.902], [0.264, 2.095, 23.53], [8.133, 5.462, 23.711], [6.42, 9.04, 22.01], [8.397, 6.793, 18.034], [3.132, 5.711, 16.434], [5.033, 4.252, 21.537], [4.923, 4.867, 16.691], [5.228, 0.38, 21.774], [1.823, 5.808, 18.073], [3.903, 7.318, 23.131], [1.593, 2.091, 22.004], [4.872, 7.558, 19.322], [2.416, 7.346, 21.717], [1.305, 9.042, 22.087], [0.545, 0.288, 17.915], [3.955, 0.132, 23.384], [9.619, 6.915, 19.646], [9.411, 3.898, 15.25], [9.325, 7.111, 23.288], [0.073, 5.522, 23.592], [8.833, 9.178, 16.543], [2.494, 3.884, 21.776], [6.406, 9.038, 19.949], [5.481, 0.822, 24.392], [4.497, 3.732, 19.618], [2.985, 7.314, 18.688], [8.351, 2.042, 24.092], [6.629, 5.41, 22.194], [10.11, 0.164, 19.702], [7.739, -0.048, 22.662], [4.92, 3.061, 17.574], [4.023, 4.019, 23.285], [8.501, 5.295, 16.645], [1.135, 9.204, 20.04], [3.147, 0.542, 17.538], [0.221, -0.374, 14.994], [3.18, 2.096, 23.454], [0.802, 5.77, 19.887], [-0.128, 3.797, 21.629], [5.159, 7.231, 21.409], [5.252, 5.848, 23.568], [2.433, 0.228, 21.862], [1.387, 5.546, 22.023], [7.518, 8.779, 18.006], [6.701, 0.161, 17.74], [5.712, 3.375, 24.072], [2.584, 3.996, 18.642], [0.08, 8.214, 15.875], [0.958, 7.291, 14.239], [2.022, 2.025, 18.315], [6.541, 1.889, 23.152], [2.34, 0.125, 15.149], [3.92, 9.406, 19.401], [5.297, 0.586, 19.273], [5.915, 4.158, 12.996], [9.319, 0.865, 16.216], [0.325, 5.032, 16.958], [10.017, 5.783, 13.41], [9.422, 4.042, 12.145], [4.986, 5.502, 18.785], [3.612, 1.927, 19.778], [5.345, 1.713, 15.723], [8.194, 5.544, 20.479], [9.75, 1.937, 10.772], [6.287, 2.764, 19.802], [4.772, 3.753, 14.95], [0.507, 7.559, 17.853], [10.462, 2.012, 12.864], [2.826, 6.021, 14.093]]}, "run_times": ["melt and quench of 2 cells with the learned potential PET-MAD, 64 runs (162 atoms): 2,190 to 7,304 s each on 4 vCPUs (AMD EPYC, Intel Xeon).", "r²SCAN relaxation, 128 runs (162 atoms): 320 to 14,587 s each on 16 vCPUs (AMD EPYC, Intel Xeon).", "HSE06 single point, 3 runs (162 atoms): 591 to 923 s each on 16 vCPUs (AMD EPYC)."]}